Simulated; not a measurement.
{"formula": "FrPbBiCl6", "space_group": "P312", "property": "band gap", "method": {"name": "HSE06, without phonons or spin–orbit coupling, but for the values that name the coupling", "program": "dft", "known_error": "In our tests on ten halides of Tl or Pb, HSE06 without spin–orbit coupling missed the measured gap by 0.3 eV on average, either way."}, "notes": ["The change that spin–orbit coupling makes to the gap is from HSE06 made self-consistent with it.", "In our tests on five halides of Tl or Pb, HSE06's gap with the coupling was 0.4 to 1.0 eV narrower than the measured one.", "The remaining notes are on the crystal's structure and ground state.", "Nearly all the compounds of Fr from which the hull is built are copies of like elements' compounds, so a missing competing phase is likelier than usual."], "values": {"band_gap_eV": 4.46, "gap_type": "indirect, but nearly direct", "valence_top_at": "L", "conduction_bottom_at": "A", "least_direct_gap_eV": 4.49, "least_direct_gap_at": "A", "band_gap_with_spin_orbit_eV": 3.58, "least_direct_gap_with_spin_orbit_eV": 3.6}, "structure": {"cell": {"a": 7.366, "c": 7.393}, "sites": [["Fr", "1a", 0, 0, 0], ["Pb", "1d", "1/3", "2/3", 0.5], ["Bi", "1f", "2/3", "1/3", 0.5], ["Cl", "6l", 0.3915, 0.0171, 0.7186]], "relaxed_in": "r²SCAN+rVV10", "starting_structure": "a guess, made by putting other elements into another crystal's structure, with its cell estimated from like compounds, by learned potentials and a fit to DFT's volumes"}, "ground_state": {"method": "r²SCAN+rVV10", "program": "dft", "energy_above_hull_meV_per_atom": 71, "band_gap_eV": 3.92, "band_gap_with_spin_orbit_eV": 3.03, "magnetic_order": "none"}, "run_times": {"this_property": ["HSE06 single point with band energies, 2 runs (9 atoms): 30 s (3×3×3 k-mesh, bands at 6 k-points) and 31 s (12 k-points, bands at 4 k-points) on 16 vCPUs (Intel Xeon).", "HSE06+SOC single point with band energies (9 atoms, 12 k-points, bands at 4 k-points): 3.1 min on 32 vCPUs (Intel Xeon).", "Together these used 1.9 vCPU-hours."]}}